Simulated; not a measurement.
{"formula": "Li2YbGeOS3", "space_group": "Cm", "property": "orbital make-up of the electronic states", "method": {"name": "r²SCAN, with Löwdin's projections of the states", "program": "our DFT code", "known_error": "In our tests on 61 crystals, our DFT code and VASP agreed within 0.05 eV on a centre and 1 point on a share nine times in ten, but another choice of orbitals often changes a share by 10 to 60% of itself, and typically moves a centre by 0.1 eV, or by 0.3 for an early metal's d and 0.7 for a metal's p."}, "notes": ["Our DFT code projects the states on free atoms' orbitals, made orthogonal by Löwdin's method, and our own script averages over energy, so counts and shares are approximate.", "A shell's centre is the mean energy of the middle 80% of its filled states, over all its element's atoms, and its marks are the means around their 10% and 90% points. Its count includes its share of the bonds, so a formally empty shell has one too.", "What a shell has below the lowest energy that is counted, as in the 2s bands of N, O and F, is left out, so its count can be short.", "Energies are from the valence-band top, and states are counted down to −12 eV, or −17 for Ge 4s. A shell may have gaps between its marks, so its centre is a mean and needn't be a level. Weight in a distant band can pull a mark far out, and the centre too.", "The shares of the highest filled and the lowest empty state are means over any states that are degenerate with them. Those within 0.3 eV can differ, since a flatter band nearby can outweigh that state.", "The rest of the states lies in shells that aren't named, such as most elements' outer s, or in no orbital, as between the atoms. Most metals' empty p shells aren't projected on, so their neighbours' counts and shares take in part of that weight.", "The d shell of Yb is wide enough to take in part of the neighbours' states, so its weight in the filled states can be too high.", "These states are calculated without spin–orbit coupling, which would split Yb 4f, and could mix or swap the make-up of the band edges.", "The remaining notes are on the crystal's structure and ground state.", "r²SCAN binds trivalent Yb too weakly, by about 0.6 eV for each Yb atom beyond its usual error, and divalent YbCl₂ by 0.4, in our tests against measurement.", "r²SCAN puts ytterbium's filled 4f states too high, so the real gap may be much wider than r²SCAN's.", "The ground state's two gaps alone don't show whether spin–orbit coupling has inverted the bands.", "With spin–orbit coupling a gap in r²SCAN is usually too narrow, unless the bands are inverted, so it needn't be nearer the real one than the gap without."], "values": {"filled_shells": {"Yb 5d": {"electrons_per_atom": 1.0, "centre_eV": -5.04, "lower_mark_eV": -7.5, "upper_mark_eV": -3.3}, "Yb 4f": {"electrons_per_atom": 13.9, "centre_eV": -0.07, "lower_mark_eV": -0.1, "upper_mark_eV": 0.0}, "Ge 4s": {"electrons_per_atom": 1.0, "centre_eV": -11.35, "lower_mark_eV": -15.9, "upper_mark_eV": -7.8}, "Ge 4p": {"electrons_per_atom": 1.3, "centre_eV": -6.51, "lower_mark_eV": -7.2, "upper_mark_eV": -4.5}, "O 2p": {"electrons_per_atom": 5.1, "centre_eV": -5.75, "lower_mark_eV": -7.9, "upper_mark_eV": -4.2}, "S 3p": {"electrons_per_atom": 4.8, "centre_eV": -4.63, "lower_mark_eV": -7.1, "upper_mark_eV": -3.2}}, "shares_within_0.3_eV_of_the_valence_band_top_percent": {"Yb 4f": 99}, "shares_within_0.3_eV_of_the_conduction_band_bottom_percent": {"Ge 4s": 28, "S 3p": 25, "Yb 5d": 19, "Yb 4f": 6, "Ge 4p": 5, "O 2p": 3, "the rest": 14}, "shares_of_the_highest_filled_state_percent": {"Yb 4f": 99}, "shares_of_the_lowest_empty_state_percent": {"Ge 4s": 29, "Yb 5d": 25, "S 3p": 22, "Yb 4f": 12, "Ge 4p": 4, "O 2p": 1, "the rest": 6}}, "structure": {"cell": {"a": 7.786, "b": 8.663, "c": 5.459, "beta": 130.12}, "sites": [["Li", "4b", 0, 0.2143, 0], ["Yb", "2a", 0.4239, 0, 0.4516], ["Ge", "2a", 0.9903, 0, 0.5644], ["O", "2a", 0.0652, 0, 0.9492], ["S", "2a", 0.6255, 0, 0.1333], ["S", "4b", 0.1337, 0.2115, 0.5314]], "relaxed_in": "r²SCAN", "starting_structure": "a calculated one from the Open Quantum Materials Database"}, "ground_state": {"method": "r²SCAN", "program": "our DFT code", "energy_above_hull_meV_per_atom": 104, "magnetic_order": "none"}, "run_times": {"this_property": ["Our DFT code, r²SCAN single point with density of states (8 atoms, 252 k-points, 1,872-point k-mesh for the density of states): 54 s on 16 vCPUs (Intel Xeon)."]}}